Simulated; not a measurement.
{"formula": "Cu2SnS3", "space_group": "Cc", "property": "phonon-limited electrical resistivity", "method": {"name": "An attempt at harmonic phonons and their coupling to the electrons by linear response in r²SCAN, without spin–orbit coupling", "program": "dft", "known_error": "In our tests, several metals that have been made had an imaginary phonon in PBEsol, and of the 48 that didn't, three had one in r²SCAN."}, "notes": ["The remaining notes are on the crystal's structure and ground state.", "r²SCAN puts Cu's and Ag's filled d levels too high, so such a compound's gap is typically 0.6 to 1.1 eV too narrow, and can close."], "values": {"resistivity_300K_microohm_cm": null}, "structure": {"cell": {"a": 6.642, "b": 11.502, "c": 6.665, "beta": 109.64}, "sites": [["Cu", "4a", 0, 0.0819, 0], ["Cu", "4a", 0.0098, 0.2477, 0.4995], ["Sn", "4a", 0.0211, 0.4072, 0.0168], ["S", "4a", 0.371, 0.0904, 0.1171], ["S", "4a", 0.3756, 0.2606, 0.6352], ["S", "4a", 0.4062, 0.4155, 0.1353]], "relaxed_in": "r²SCAN", "starting_structure": "a measured one from the Crystallography Open Database"}, "ground_state": {"method": "r²SCAN", "program": "dft", "energy_above_hull_meV_per_atom": 19, "magnetic_order": "none"}, "notes_on_the_results": {"notes": ["No value is given. Its phonons are real at the calculated wavevectors but come out imaginary between them, as they do in a crystal that is nearly unstable, or on a mesh that is too coarse. One such is 0.1i meV, at q = (0, 0, 0.06) in the reciprocal axes of the cell that is given, which may be a real instability or the interpolation's fault. There were 2 runs, in which the phonons' mesh, the k-points and the Fermi surface's mesh stood for supercells of the following widths. At 12, 35 and 92 Å, some phonons came out imaginary between the calculated wavevectors. At 13, 40 and 106 Å, the run couldn't be completed."]}, "run_times": {"this_property": ["r²SCAN single point, 2 runs (12 atoms): 14 s (36 k-points) and 26 s (192 k-points) on 4 vCPUs.", "r²SCAN single point (12 atoms, 448 k-points): 18 s on 16 vCPUs (AMD EPYC).", "r²SCAN relaxation (12 atoms, 84 k-points, 2 steps): 8 s on 16 vCPUs (AMD EPYC).", "r²SCAN DFPT electron–phonon coupling with its ground state, Boltzmann resistivity and Eliashberg equations, stopped early after an imaginary phonon (12 atoms, 162 k-points, 6-point q-mesh): 2.6 h on 60 vCPUs (Intel Xeon).", "r²SCAN DFPT electron–phonon coupling with its ground state, Boltzmann resistivity and Eliashberg equations, unfinished (12 atoms, 216 k-points, 8-point q-mesh): 20 h on 60 vCPUs (Intel Xeon).", "Together these used 1358 vCPU-hours."]}}